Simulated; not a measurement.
{"formula": "Rb2UIBr5", "space_group": "Cm", "property": "effective masses", "method": {"name": "r²SCAN+U without spin–orbit coupling or phonons, as the bare bands' conductivity masses, averaged over each edge's carriers at 300 K", "program": "The DFT code and BoltzTraP2 26.3.1"}, "notes": ["A carrier's mass is the harmonic mean over directions.", "The distance to the next band is the least at one k-point, among the states within 0.1 eV of the edge.", "A density-of-states mass is that of one band with both spins which would hold as many carriers.", "The moments are held in their order, which a real crystal may have lost at 300 K. Another order, even of nearly the same energy, can halve or double a heavy mass.", "These masses can depend strongly on the U, and with the same U two codes differed by a quarter in one of our tests. Real carriers in such a crystal may hop as small polarons, which are left out.", "In reality an actinide's 5f bands are much changed by spin–orbit coupling and by correlation, which are left out, so the figures for any edge that is made of them are only a rough guide.", "Coordinates of k are in the reciprocal axes of the conventional cell.", "The remaining notes are on the crystal's structure and ground state.", "The ground state's moments on uranium are the spins alone, without the orbital moments that spin–orbit coupling brings. The real moments on uranium, and their order, may be quite different, or they may vanish.", "An order of f orbitals can distort a crystal far more here than it really does.", "In our tests on UO₂, CeO₂ and CeF₃, the gap in r²SCAN+U was about 1 to 3 eV too narrow (against the measured gaps in Chen and Kaltsoyannis, J. Phys. Chem. C 126, 11426, 2022; Lukens et al., Chemical Science, 2023; and Itoh et al., Journal of Luminescence, 2009).", "With spin–orbit coupling a gap in r²SCAN+U is usually too narrow, so it needn't be nearer the real one than the gap without.", "r²SCAN+U can choose the wrong magnetic order, or give one to a crystal that really has none."], "caution": "Some of these results are doubtful; see the notes after them.", "values": {"electron_mass_mₑ": 9.7, "electron_masses_by_direction_mₑ": {"along b": 6.5, "at 15° from [10−1]": 10, "at 21° from [101]": 17}, "electron_density_of_states_mass_mₑ": 5.6, "effective_density_of_conduction_states_at_300_K_per_cm3": 3.4e+20, "conduction_bottom_at": "zone-boundary point k = (1, 0, −0.5)", "distance_to_the_next_conduction_band_of_its_spin_eV": 0.01, "distance_to_the_conduction_bottom_of_the_other_spin_eV": 1.04, "hole_mass_mₑ": 6.7, "hole_masses_by_direction_mₑ": {"at 8° from a": 4.8, "along b": 7.6, "at 8° from the normal to the ab plane": 9.1}, "hole_density_of_states_mass_mₑ": 4.3, "effective_density_of_valence_states_at_300_K_per_cm3": 2.3e+20, "valence_top_at": "zone-boundary point k = (0, 0, 0.5)", "distance_to_the_next_valence_band_of_its_spin_eV": 0.0, "distance_to_the_valence_top_of_the_other_spin_eV": 0.58}, "structure": {"cell": {"a": 13.94, "b": 7.809, "c": 8.02, "beta": 124.63}, "sites": [["Rb", "2a", 0, 0, 0], ["Rb", "2a", 0.4888, 0, 0.4414], ["U", "2a", 0.2412, 0, 0.7288], ["I", "2a", 0.5015, 0, 0.913], ["Br", "2a", 0.0028, 0, 0.5619], ["Br", "4b", 0.2058, 0.2482, 0.4499], ["Br", "4b", 0.2839, 0.2492, 0.0119]], "relaxed_in": "r²SCAN+U (U = 1 eV on uranium)", "starting_structure": "a calculated one from the Alexandria database"}, "ground_state": {"method": "r²SCAN+U", "program": "dft", "energy_above_hull_meV_per_atom": 8, "magnetic_order": "ferromagnetic", "kind_of_order_is_decided_in_this_method": false}, "notes_on_the_results": {"notes": ["HSE06 puts the conduction bottom at zone-boundary point k = (0.5, 0.5, 0), so the electrons' masses may differ from these.", "HSE06 puts the valence top at Γ, so the holes' masses may differ from these.", "The gap of these bands, 1.67 eV, is well under HSE06's, 2.95, so their edges may be other states than the real ones, or have other shapes.", "The remaining notes are on the crystal's structure and ground state.", "The crystal's relaxation moved far from the starting structure.", "The crystal's relaxation began in space group I4mm with 9 atoms in the primitive cell, and didn't keep that symmetry.", "The magnetic order is undecided, since the lowest states are too close to rank with confidence. The spins lie 7.8 Å or more apart and hardly couple, so they would be paramagnetic at all but the lowest temperatures.", "The gap depends on the order: in r²SCAN+U and on the same k-points, another state, with opposed spins and no net moment, has a gap that is 0.09 eV wider."], "on_the_method": {"known_error": "We have no test on magnets or on bands as narrow as its electrons' and holes', whose masses depend strongly on the functional and the U, and whose real carriers often hop as small polarons."}}, "run_times": {"this_property": ["r²SCAN+U single point with band energies, 5 runs (9 atoms, 128 k-points, spin-polarised): from 58 s (bands at 46 k-points) to 3.3 min (bands at 156 k-points) on 16 vCPUs (Intel Xeon), summing to 12 min.", "BoltzTraP2, band interpolation and Boltzmann transport (9 atoms, 4 bands, 448 irreducible k-points): 6 s on 4 vCPUs (AMD EPYC).", "Together these used 3.2 vCPU-hours."]}}